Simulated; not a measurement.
{"formula": "TiGeO4", "space_group": "P2_1/c", "property": "electric field gradients and quadrupole couplings", "method": {"name": "r²SCAN", "program": "dft", "known_error": "In our tests on 74 crystals, 83 quadrupole couplings of various elements lay typically 10% from the measured ones, and within 25% four times in five, though small ones can be far off."}, "notes": ["The gradients are for atoms at rest. Vzz is the tensor's principal value of largest size. A coupling is the size of eQVzz/h, for the isotope's tabulated quadrupole moment Q (Stone, IAEA, INDC(NDS)-0833, 2021). A site's number counts its element's sites in the structure's order.", "The remaining notes are on the crystal's structure and ground state.", "The gap in r²SCAN is typically 20 to 30% too narrow, by our tests."], "caution": "Some of these results are doubtful; see the notes after them.", "structure": {"cell": {"a": 5.373, "b": 4.492, "c": 5.347, "beta": 113.47}, "sites": [["Ti", "2a", 0, 0, 0], ["Ge", "2d", 0.5, 0, 0.5], ["O", "4e", 0.1603, 0.1864, 0.3554], ["O", "4e", 0.3534, 0.7023, 0.6571]], "relaxed_in": "r²SCAN", "starting_structure": "a calculated one from the Alexandria database"}, "values": {"sites": {"Ti": {"Vzz_1e21_V_per_m2": -3.35, "asymmetry": 0.96, "Vzz_axis": "at 32° to its shortest bond (to O)", "isotope": "49Ti", "quadrupole_coupling_size_MHz": 20.0, "highest_NQR_line_MHz": 3.87}, "Ge": {"Vzz_1e21_V_per_m2": -2.38, "asymmetry": 0.33, "isotope": "73Ge", "quadrupole_coupling_size_MHz": 11.3, "highest_NQR_line_MHz": 1.87}, "O1": {"Vzz_1e21_V_per_m2": 6.37, "asymmetry": 0.77, "isotope": "17O", "quadrupole_coupling_size_MHz": 3.94, "highest_NQR_line_MHz": 1.08}, "O2": {"Vzz_1e21_V_per_m2": -8.79, "asymmetry": 0.9, "isotope": "17O", "quadrupole_coupling_size_MHz": 5.44, "highest_NQR_line_MHz": 1.46}}}, "ground_state": {"method": "r²SCAN", "program": "dft", "energy_above_hull_meV_per_atom": 46, "magnetic_order": "none"}, "notes_on_the_results": {"notes": ["Where the asymmetry is near 1, Vzz's sign and axis say little."]}, "run_times": {"this_property": ["r²SCAN single point with electric field gradients (12 atoms, 350 k-points): 17 s on 4 vCPUs (AMD EPYC)."]}}